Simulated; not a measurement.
{"formula": "Ba5RhIn", "space_group": "C2/c", "property": "electric field gradients and quadrupole couplings", "method": {"name": "r²SCAN", "program": "dft", "known_error": "These runs use the DFT code's usual PAW data, as the ground state did."}, "notes": ["The gradients are for atoms at rest. Vzz is the tensor's principal value of largest size. A coupling is the size of eQVzz/h, for the isotope's tabulated quadrupole moment Q (Stone, IAEA, INDC(NDS)-0833, 2021). A site's number counts its element's sites in the structure's order.", "Spin–orbit coupling is left out, which can move the gradients at and beside In. In our tests it moved some heavy elements' by next to nothing, and Bi's in Bi₂Se₃ by over half.", "The gradients are those of the magnetic state, whose order, uneven filling of the orbitals or slight distortion can give a site a gradient or an asymmetry that the structure's symmetry forbids. Where it makes a site's atoms differ, the largest is given. An NQR line leaves out the hyperfine field of that order, which would split it.", "The remaining notes are on the crystal's structure and ground state.", "r²SCAN can give a metal moments that are too large, or that the real one lacks, and can choose the wrong order."], "caution": "Some of these results are doubtful; see the notes after them.", "structure": {"cell": {"a": 9.674, "b": 13.447, "c": 10.798, "beta": 105.95}, "sites": [["Ba", "4e", 0, 0.1002, 0.25], ["Ba", "8f", 0.1283, 0.1908, 0.6177], ["Ba", "8f", 0.1831, 0.4299, 0.9687], ["Rh", "4a", 0, 0, 0], ["In", "4e", 0, 0.3722, 0.25]], "relaxed_in": "r²SCAN", "starting_structure": "a calculated one from the Alexandria database"}, "values": {"sites": {"Ba1": {"Vzz_1e21_V_per_m2": 8.21, "asymmetry": 0.88, "isotope": "137Ba", "quadrupole_coupling_size_MHz": 46.9, "highest_NQR_line_MHz": 26.3}, "Ba2": {"Vzz_1e21_V_per_m2": -4.41, "asymmetry": 1.0, "isotope": "137Ba", "quadrupole_coupling_size_MHz": 25.2, "highest_NQR_line_MHz": 14.5}, "Ba3": {"Vzz_1e21_V_per_m2": -5.59, "asymmetry": 0.42, "isotope": "137Ba", "quadrupole_coupling_size_MHz": 31.9, "highest_NQR_line_MHz": 16.4}, "Rh": {"Vzz_1e21_V_per_m2": -3.22, "asymmetry": 0.99}, "In": {"Vzz_1e21_V_per_m2": 3.09, "asymmetry": 0.45, "Vzz_axis": "at 32° to its shortest bond (to Ba)", "isotope": "115In", "quadrupole_coupling_size_MHz": 57.7, "highest_NQR_line_MHz": 9.46}}}, "ground_state": {"method": "r²SCAN", "program": "dft", "energy_above_hull_meV_per_atom": 51, "magnetic_order": "antiferromagnetic"}, "notes_on_the_results": {"notes": ["At Ba1, Ba2, Ba3 and Rh, a coarser mesh of k-points may change the gradient by up to a quarter, or by 0.04 × 10²¹ V/m² where it is small.", "Where the asymmetry is near 1, Vzz's sign and axis say little."]}, "run_times": {"this_property": ["r²SCAN single point with electric field gradients (28 atoms, 90 k-points, spin-polarised): 11 min on 16 vCPUs (Intel Xeon).", "r²SCAN single point with electric field gradients on a coarser k-mesh as a check (28 atoms, 40 k-points, spin-polarised): 2.8 min on 16 vCPUs (Intel Xeon).", "Together these used 3.8 vCPU-hours."]}}